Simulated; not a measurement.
{"formula": "Pt12Cu3Al", "space_group": "P4/mmm", "property": "orbital make-up of the electronic states", "method": {"name": "r²SCAN, with Löwdin's projections of the states", "program": "our DFT code", "known_error": "In our tests on 61 crystals, our DFT code and VASP agreed within 0.05 eV on a centre and 1 point on a share nine times in ten, but another choice of orbitals often changes a share by 10 to 60% of itself, and typically moves a centre by 0.1 eV, or by 0.3 for an early metal's d and 0.7 for a metal's p."}, "notes": ["Our DFT code projects the states on free atoms' orbitals, made orthogonal by Löwdin's method, and our own script averages over energy, so counts and shares are approximate.", "A shell's centre is the mean energy of the middle 80% of its filled states, over all its element's atoms, and its marks are the means around their 10% and 90% points. Its count includes its share of the bonds, so a formally empty shell has one too.", "Energies are from the Fermi level, and states are counted down to −12 eV, or −17 for Al 3p. A shell may have gaps between its marks, so its centre is a mean and needn't be a level. Weight in a distant band can pull a mark far out, and the centre too.", "Densities of states are of both spins, and are converged to about 5%, except beside narrow peaks and in dips. Those at the Fermi level are averaged over about 0.1 eV, so beside a steep edge they take in its tail.", "The rest of the states lies in shells that aren't named, such as most elements' outer s, or in no orbital, as between the atoms. Most metals' empty p shells aren't projected on, so their neighbours' counts and shares take in part of that weight.", "These states are calculated without spin–orbit coupling, which would split Pt 5d."], "structure": {"cell": {"a": 3.872, "c": 15.476}, "sites": [["Pt", "1a", 0, 0, 0], ["Pt", "1b", 0, 0, 0.5], ["Pt", "2g", 0, 0, 0.2497], ["Pt", "4i", 0, 0.5, 0.1246], ["Pt", "4i", 0, 0.5, 0.375], ["Cu", "1c", 0.5, 0.5, 0], ["Cu", "2h", 0.5, 0.5, 0.2486], ["Al", "1d", 0.5, 0.5, 0.5]], "relaxed_in": "r²SCAN", "starting_structure": "a calculated one from the Alexandria database"}, "values": {"filled_shells": {"Pt 5d": {"electrons_per_atom": 9.0, "centre_eV": -3.51, "lower_mark_eV": -6.1, "upper_mark_eV": -0.9}, "Cu 3d": {"electrons_per_atom": 9.7, "centre_eV": -2.36, "lower_mark_eV": -4.2, "upper_mark_eV": -0.9}, "Al 3p": {"electrons_per_atom": 2.1, "centre_eV": -5.17, "lower_mark_eV": -8.1, "upper_mark_eV": -1.7}}, "states_at_the_fermi_level_per_eV_per_atom": 0.8, "mean_states_per_eV_per_atom_in_ranges_from_the_fermi_level": {"−1.5 to 0 eV": 1.22, "−0.3 to 0 eV": 0.7, "0 to 0.3 eV": 0.81, "0 to 1.5 eV": 0.43}, "shares_at_the_fermi_level_percent": {"Pt 5d": 77, "Cu 3d": 7, "Al 3p": 1, "the rest": 16}, "states_at_the_fermi_level_per_eV_per_atom_of_its_element": {"Pt 5d": 0.82, "Cu 3d": 0.29, "Al 3p": 0.13}}, "ground_state": {"method": "r²SCAN", "program": "our DFT code", "energy_above_hull_meV_per_atom": 12, "magnetic_order": "none"}, "notes_on_the_results": {"notes": ["Within 1.5 eV of the Fermi level the density of states, per eV and atom and averaged over about 0.1 eV, is highest (2.04) at −0.90 eV. Within 1.5 eV of the Fermi level it is lowest (0.12) at the upper end of that range."]}, "run_times": {"this_property": ["Our DFT code, r²SCAN single point with density of states (16 atoms, 243 k-points, 1,445-point k-mesh for the density of states): 27 s on 16 vCPUs (AMD EPYC)."]}}